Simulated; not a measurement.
{"formula": "Ga2Ge2O7", "space_group": "C2/m", "property": "surface energy and band edges", "of": {"face": "(0 1 0)", "termination": "Ga, with 2 O at 0.12 Å beneath it as cut"}, "method": {"name": "r²SCAN on a slab, with HSE06 for the band edges that are marked so", "program": "dft", "known_error": "In our tests on ten faces, ionisation energies were on average 0.4 eV off in HSE06 and 0.8 in r²SCAN, and up to 1.1 and 1.7 too low (MgO), and seven faces' affinities 0.3 and 0.4 eV off on average, and up to 0.9 and 1.2; the surface energy is untested."}, "notes": ["The band edges are the crystal's own, and leave out the face's states in the gap.", "The cut breaks 13.7 Ga–O (1.93 Å) bonds per nm², for the two new faces together.", "The slab is bare and stoichiometric. A learned potential (PET-OMat) chose its cut and starting positions, from which r²SCAN relaxed it, with its middle held. A reconstruction may have been missed.", "The remaining notes are on the crystal's structure and ground state.", "The gap in r²SCAN is typically 20 to 30% too narrow, by our tests."], "caution": "The crystal's structure or ground state is in some doubt; see the notes after the results.", "structure": {"cell": {"a": 6.114, "b": 8.454, "c": 4.888, "beta": 101.78}, "sites": [["Ga", "4g", 0, 0.309, 0], ["Ge", "4i", 0.2488, 0, 0.3944], ["O", "2c", 0, 0, 0.5], ["O", "4i", 0.4291, 0, 0.7354], ["O", "8j", 0.2362, 0.1771, 0.2017]], "relaxed_in": "r²SCAN", "starting_structure": "a calculated one from the Open Quantum Materials Database", "slab": {"atoms": 55, "thickness_A": 21.1, "surface_cell": {"a": 4.89, "b": 6.11, "gamma": 78.2}}}, "values": {"surface_energy_J_per_m2": 0.92, "ionisation_energy_eV": 8.64, "electron_affinity_eV": 5.33, "ionisation_energy_hse06_eV": 9.46, "electron_affinity_hse06_eV": 5.01, "gap_at_face_eV": 2.93, "filled_surface_states_above_valence_top_eV": 0.39, "tensile_surface_stress_averaged_over_directions_N_per_m": 0.6, "outer_atoms_move_out_from_slab_middle_A": {"Ga": -0.43}}, "ground_state": {"method": "r²SCAN", "program": "dft", "energy_above_hull_meV_per_atom": 82, "magnetic_order": "none"}, "notes_on_the_results": {"notes": ["The remaining notes are on the crystal's structure and ground state.", "Another structure of this formula, one built by analogy in space group C2/c, lies 47 meV per atom below the crystal."]}, "run_times": {"this_property": ["The learned potential PET-OMat, first guess at the structure, which DFT may not use (11 atoms): 14 s on 4 vCPUs (Intel Xeon).", "The learned potential PET-OMat, screening and relaxations of candidate slabs, 3 runs (at most 128 atoms): from 1.7 min (1 face) to 18 min (14 faces) on 16 vCPUs (AMD EPYC), summing to 21 min.", "r²SCAN relaxation in a fixed cell, 6 runs (cell with vacuum): from 9 s (33 atoms, 12 k-points, 6 steps) to 33 s (55 atoms, 16 k-points, 8 steps) on 16 vCPUs (AMD EPYC), summing to 2.0 min.", "r²SCAN single point, 6 runs (cell with vacuum): from 10 s to 21 s (both of those: 33 atoms, 20 k-points) on 16 vCPUs, summing to 96 s.", "r²SCAN single point, 5 runs: from 8 s (11 atoms, 135 k-points) to 16 s (33 atoms, 9 k-points, cell with vacuum) on 4 vCPUs (AMD EPYC), summing to 54 s.", "r²SCAN single point with band energies, 2 runs (55 atoms, 20 k-points, cell with vacuum): 34 s (bands at 38 k-points) and 46 s (bands at 29 k-points) on 16 vCPUs.", "r²SCAN single point with band energies, 2 runs (11 atoms, bands at 1 k-point): 5 s (48 k-points) and 5 s (75 k-points) on 4 vCPUs (AMD EPYC).", "HSE06 single point with band energies (11 atoms, 48 k-points, bands at 4 k-points): 11 s on 16 vCPUs (AMD EPYC).", "HSE06 single point, 2 runs (33 atoms, cell with vacuum): 22 s (6 k-points) and 54 s (9 k-points) on 16 vCPUs.", "Together these used 7.5 vCPU-hours.", "These runs were for 4 cuts of its faces together."]}}